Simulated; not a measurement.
{"formula": "AgSbO3", "space_group": "Fd-3m", "property": "core-level shift in X-ray photoemission", "of": {"line": "Ag 3d", "reference": "silver, in space group 225"}, "method": {"name": "r²SCAN without spin–orbit coupling, with a core electron taken out of one atom in a supercell of 80 atoms, and the valence electrons relaxed (ΔSCF). Our own script subtracts the reference crystal's result", "program": "VASP 6.6.1, with our DFT code and pydefect 0.10.1 for a charged supercell's images", "known_error": "In our tests on 16 lines of oxides with a gap, 11 shifts were 0.4 to 1.5 eV above the measured ones, by 1.1 on average, and the others, which were Ti's and those of the narrow-gap Bi₂O₂Se, were up to 0.8 below them."}, "notes": ["The hole leaves the supercell charged. The screening part includes a correction of +0.47 eV for its periodic images, with the electrons' permittivity of 4.2 that our DFT code gives in r²SCAN.", "Counted from the valence band's top, as the known error's measurements of such crystals are too, a shift tells as much of that top as of the atom's charge. Counted from the Fermi level, as most spectra are, the line would lie higher by up to that top's real distance from the conduction band. The top is r²SCAN's, whose error differs between kinds of state, so a small shift between two crystals with unlike tops may be the functional's.", "A positive shift is a higher binding energy than the reference's. The initial-state part is from the level's depth in the ground state, and the screening part is positive where the hole is screened less well than in the reference. Satellites, vibrations and surfaces are left out.", "The level's depth is from the crystal's own cell, and the screening part from two runs of the supercell with the same settings, with the hole and without. There the hole's atom is a species of its own, and the others may have softer PAW files.", "The reference was calculated at its measured structure.", "The remaining notes are on the crystal's structure and ground state.", "r²SCAN puts Cu's and Ag's filled d levels too high, so such a compound's gap is typically 0.8 to 1.5 eV too narrow, and can close.", "With spin–orbit coupling a gap in r²SCAN is usually too narrow, so it needn't be nearer the real one than the gap without."], "structure": {"origin_choice": 2, "cell": {"a": 10.285}, "sites": [["Ag", "16c", 0, 0, 0], ["Sb", "16d", 0.5, 0.5, 0.5], ["O", "48f", 0.4257, 0.125, 0.125]], "relaxed_in": "r²SCAN", "starting_structure": "a measured one from the Crystallography Open Database"}, "values": {"binding_energy_from_the_valence_band_top_eV": 366.66, "binding_energy_shift_eV": -1.64, "initial_state_part_eV": -3.39, "screening_part_eV": 1.74, "counted_from": "the valence band's top", "reference_counted_from": "the Fermi level"}, "ground_state": {"method": "r²SCAN", "program": "our DFT code", "energy_above_hull_meV_per_atom": 0, "magnetic_order": "none"}, "run_times": {"this_property": ["Our DFT code, r²SCAN DFPT permittivity and Born charges with their ground state (20 atoms, 5×5×5 k-mesh, 6×6×6 k-mesh for the field's response in a reduced basis): 2.2 min on 16 vCPUs (AMD EPYC).", "pydefect, image-charge correction: 2 s on 4 vCPUs (AMD EPYC).", "Its runs, timed or not, include those on its reference."]}}